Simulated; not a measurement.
{"formula": "Rb3InSi5O12(OH)2", "space_group": "Cc", "property": "effective masses", "method": {"name": "r²SCAN without spin–orbit coupling or phonons, as the bare bands' conductivity masses, averaged over each edge's carriers at 300 K", "program": "The DFT code and BoltzTraP2 26.3.1", "known_error": "We have no test on bands as narrow as its holes', whose masses depend strongly on the functional, and whose real carriers often hop as small polarons, while in our tests the electrons' masses of 12 semiconductors were 8% off HSE06's."}, "notes": ["A carrier's mass is the harmonic mean over directions.", "The distance to the next band is the least at one k-point, among the states within 0.1 eV of the edge.", "A density-of-states mass gives the effective density of states at 300 K, and can lie under the conductivity mass where a band isn't parabolic.", "The remaining notes are on the crystal's structure and ground state.", "The gap in r²SCAN is typically 20 to 30% too narrow, by our tests."], "values": {"electron_mass_mₑ": 0.48, "electron_masses_by_direction_mₑ": {"at 9° from [10−1]": 0.47, "along b": 0.48, "at 16° from [101]": 0.5}, "electron_density_of_states_mass_mₑ": 0.48, "effective_density_of_conduction_states_at_300_K_per_cm3": 8.3e+18, "conduction_bottom_at": "Γ", "distance_to_the_next_conduction_band_eV": 0.85, "hole_mass_mₑ": 20, "hole_masses_by_direction_mₑ": {"at 6° from the normal to the ab plane": 11, "at 6° from a": 33, "along b": 37}, "hole_density_of_states_mass_mₑ": 13, "effective_density_of_valence_states_at_300_K_per_cm3": 1.1e+21, "valence_top_at": "Γ", "distance_to_the_next_valence_band_eV": 0.0}, "structure": {"cell": {"a": 9.098, "b": 11.565, "c": 13.94, "beta": 102.86}, "sites": [["Rb", "4a", 0, 0.0039, 0], ["Rb", "4a", 0.0229, 0.2289, 0.266], ["Rb", "4a", 0.0569, 0.2212, 0.7362], ["In", "4a", 0.2491, 0.2478, 0.5277], ["H", "4a", 0.156, 0.4316, 0.4197], ["H", "4a", 0.2933, 0.421, 0.3281], ["Si", "4a", 0.1058, 0.327, 0.0088], ["Si", "4a", 0.2181, 0.4979, 0.1749], ["Si", "4a", 0.3487, 0.0463, 0.3727], ["Si", "4a", 0.362, 0.1759, 0.9818], ["Si", "4a", 0.3679, 0.0025, 0.1633], ["O", "4a", 0.0062, 0.2439, 0.5073], ["O", "4a", 0.0216, 0.4171, 0.9239], ["O", "4a", 0.0498, 0.4828, 0.1981], ["O", "4a", 0.2066, 0.2503, 0.9492], ["O", "4a", 0.2281, 0.4006, 0.0901], ["O", "4a", 0.2268, 0.1107, 0.4183], ["O", "4a", 0.2301, 0.3741, 0.4131], ["O", "4a", 0.2557, 0.3757, 0.6431], ["O", "4a", 0.2713, 0.1124, 0.6389], ["O", "4a", 0.3198, 0.0728, 0.2544], ["O", "4a", 0.3393, 0.4578, 0.2748], ["O", "4a", 0.3394, 0.0949, 0.0731], ["O", "4a", 0.3507, 0.0949, 0.8837], ["O", "4a", 0.4924, 0.2495, 0.5533]], "relaxed_in": "r²SCAN", "starting_structure": "a measured one from the Crystallography Open Database"}, "ground_state": {"method": "r²SCAN", "program": "dft", "energy_above_hull_meV_per_atom": 0, "magnetic_order": "none"}, "run_times": {"this_property": ["r²SCAN single point with band energies, 6 runs (50 atoms, 18 k-points): from 23 s (bands at 12 k-points) to 3.3 min (bands at 320 k-points) on 16 vCPUs (AMD EPYC), summing to 9.5 min.", "BoltzTraP2, band interpolation and Boltzmann transport (50 atoms, 12 bands, 262 irreducible k-points): 17 s on 4 vCPUs (AMD EPYC).", "Together these used 2.6 vCPU-hours."]}}